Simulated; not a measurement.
{"formula": "ScIn2VO6", "space_group": "R3", "property": "orbital make-up of the electronic states", "method": {"name": "r²SCAN+U (U = 1 eV on V), with Löwdin's projections of the states", "program": "our DFT code", "known_error": "In our tests on eleven compounds of Cr to Ni, VASP's U, which acts on other orbitals than our DFT code's, gave the d states 1 to 9 points more of the valence edge, in one made the lowest empty state another band's, and moved the d states' centre up by up to 0.4 eV and the anion's p down by up to 0.6 in the five where those were compared, while another choice of orbitals often changes a share by 10 to 60% of itself."}, "notes": ["Our DFT code projects the states on free atoms' orbitals, made orthogonal by Löwdin's method, and our own script averages over energy, so counts and shares are approximate.", "A shell's centre is the mean energy of the middle 80% of its filled states, over all its element's atoms, and its marks are the means around their 10% and 90% points. Its count includes its share of the bonds, so a formally empty shell has one too.", "What a shell has below the lowest energy that is counted, as in the 2s bands of N, O and F, is left out, so its count can be short.", "Energies are from the valence-band top, and states are counted down to −12 eV, or −17 for In 5s. A shell may have gaps between its marks, so its centre is a mean and needn't be a level. Weight in a distant band can pull a mark far out, and the centre too.", "The U lowers the filled states of the shell that it acts on and raises the empty ones, so these figures depend on its size.", "The shares of the highest filled and the lowest empty state are means over any states that are degenerate with them. Those within 0.3 eV can differ, since a flatter band nearby can outweigh that state.", "The rest of the states lies in shells that aren't named, such as most elements' outer s, or in no orbital, as between the atoms. At the lowest empty state it is so large that the named shells are a poor description. Most metals' empty p shells aren't projected on, so their neighbours' counts and shares take in part of that weight.", "The d shell of Sc is wide enough to take in part of the neighbours' states, so its weight in the filled states can be too high.", "These states are calculated without spin–orbit coupling, which would split In 5p.", "The remaining notes are on the crystal's structure and ground state.", "In our tests on oxides, the gap in r²SCAN with a U missed measured ones by 0.5 eV on average, and was about as often too wide as too narrow.", "r²SCAN+U can choose the wrong magnetic order, or give one to a crystal that really has none."], "caution": "The crystal's structure or ground state is in some doubt; see the notes after the results.", "structure": {"cell": {"a": 5.355, "c": 14.255}, "sites": [["Sc", "3a", 0, 0, 0], ["In", "3a", 0, 0, 0.2131], ["In", "3a", 0, 0, 0.7173], ["V", "3a", 0, 0, 0.5044], ["O", "9b", 0.015, 0.3774, 0.7698], ["O", "9b", 0.0203, 0.7165, 0.6004]], "relaxed_in": "r²SCAN+U (U = 1 eV on V)", "starting_structure": "a calculated one from the Alexandria database"}, "values": {"filled_shells": {"Sc 3d": {"electrons_per_atom": 1.2, "centre_eV": -4.35, "lower_mark_eV": -6.4, "upper_mark_eV": -2.6}, "In 5s": {"electrons_per_atom": 0.5, "centre_eV": -6.45, "lower_mark_eV": -7.3, "upper_mark_eV": -3.9}, "In 5p": {"electrons_per_atom": 0.7, "centre_eV": -4.76, "lower_mark_eV": -6.0, "upper_mark_eV": -3.1}, "V 3d": {"electrons_per_atom": 3.1, "centre_eV": -2.09, "lower_mark_eV": -5.4, "upper_mark_eV": -0.1}, "O 2p": {"electrons_per_atom": 5.0, "centre_eV": -3.76, "lower_mark_eV": -5.9, "upper_mark_eV": -2.3}}, "shares_within_0.3_eV_of_the_valence_band_top_percent": {"V 3d": 76, "O 2p": 19, "In 5s": 1, "In 5p": 1, "Sc 3d": 1, "the rest": 1}, "shares_within_0.3_eV_of_the_conduction_band_bottom_percent": {"V 3d": 81, "O 2p": 9, "In 5s": 4, "Sc 3d": 2, "In 5p": 1, "the rest": 4}, "shares_of_the_highest_filled_state_percent": {"V 3d": 73, "O 2p": 23, "In 5p": 1, "Sc 3d": 1, "the rest": 1}, "shares_of_the_lowest_empty_state_percent": {"In 5s": 33, "O 2p": 13, "V 3d": 11, "Sc 3d": 1, "In 5p": 1, "the rest": 41}}, "ground_state": {"method": "r²SCAN+U", "program": "our DFT code", "energy_above_hull_meV_per_atom": 54, "magnetic_order": "antiferromagnetic"}, "notes_on_the_results": {"notes": ["The remaining notes are on the crystal's structure and ground state.", "The electrons with a U may settle in several states, and this is the lowest that a search found in this cell."]}, "run_times": {"this_property": ["Our DFT code, r²SCAN+U single point with density of states (20 atoms, 100 k-points, 770-point k-mesh for the density of states, spin-polarised): 4.4 min on 16 vCPUs (AMD EPYC)."]}}